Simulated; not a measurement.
{"series": "Knocking F, kicked with any ligands of its own, off Si(100)-(2×1), with one Cl on each dimer atom, along the normal, after a modification (Cl replaced by F)", "what_changes": "the coverage, and with it the site", "about": "These values are gathered from the members' own records, and the series may have further members that aren't given here. A pair of members is compared in the methods that have both. The methods disagree on it if two put it in opposite orders, each by more than any stated margin, and it's otherwise too close to tell if one is within that margin. Signs are counted likewise. A percentage is null where the mean size is within the margin. Agreement between methods doesn't show that they're right.", "quantities": [{"quantity": "the least kick that takes it off, in eV", "methods_and_checks": ["Molecular dynamics in r²SCAN in VASP, on few k-points, with each threshold found to within 3%. Where surfaces are compared, each has one site, chosen for its few bonds to the host, and beside a foreign atom if any is. It needn't be the easiest site. A group's atoms all get the same velocity, and the threshold for a recoil of just one of them could be quite different. A sample was searched again in other functionals. Three thresholds in r²SCAN were checked against electron-beam damage. A threshold's largest part is the energy to free an atom, which was checked by 24 elements' cohesive energies, without zero-point or spin–orbit terms. In r²SCAN those are a mean of 0.36 eV (6%) off, and the differences between elements 0.51 eV (25%), of which 94% have the right sign. The three thresholds meet the marks that were set beforehand, but those differences miss theirs, of 20%, so a comparison between elemental solids is rough."], "members": [{"member": "1 in the cell, or 0.8 per nm²: F from atom 79, with 1 bond to Si", "r²SCAN": 6.74}, {"member": "2 in the cell, or 1.7 per nm²: F from atom 77, with 1 bond to Si", "r²SCAN": 6.74}, {"member": "4 in the cell, or 3.4 per nm²: F from atom 53, with 1 bond to Si", "r²SCAN": 6.74}, {"member": "6 in the cell, or 5.1 per nm²: F from atom 73, with 1 bond to Si", "r²SCAN": 6.75}, {"member": "8 in the cell, or 6.8 per nm²: F from atom 72, with 1 bond to Si", "r²SCAN": 6.78}]}, {"quantity": "the frozen removal energy, in eV", "methods_and_checks": ["In VASP, on few k-points. The energy to take the kicked atoms far away with every atom frozen, theirs and the slab's, as single points on the r²SCAN structure. The slab and the free atoms are each neutral, and each the lowest that a few starting spins led to. The other methods start from r²SCAN's electronic states, and only rVV10 has long-range dispersion. Nothing relaxes, so it's more than a desorption energy. It can't be measured."], "members": [{"member": "1 in the cell, or 0.8 per nm²: F from atom 79, with 1 bond to Si", "r²SCAN": 5.75, "r²SCAN+rVV10": 5.8, "PBEsol": 6.11, "RPBE": 5.53, "HSE06": 5.64}, {"member": "2 in the cell, or 1.7 per nm²: F from atom 77, with 1 bond to Si", "r²SCAN": 5.75, "r²SCAN+rVV10": 5.8, "PBEsol": 6.11, "RPBE": 5.52, "HSE06": 5.64}, {"member": "4 in the cell, or 3.4 per nm²: F from atom 53, with 1 bond to Si", "r²SCAN": 5.75, "r²SCAN+rVV10": 5.79, "PBEsol": 6.11, "RPBE": 5.52, "HSE06": 5.64}, {"member": "6 in the cell, or 5.1 per nm²: F from atom 73, with 1 bond to Si", "r²SCAN": 5.72, "r²SCAN+rVV10": 5.76, "PBEsol": 6.09, "RPBE": 5.5, "HSE06": 5.61}, {"member": "8 in the cell, or 6.8 per nm²: F from atom 72, with 1 bond to Si", "r²SCAN": 5.72, "r²SCAN+rVV10": 5.76, "PBEsol": 6.09, "RPBE": 5.5, "HSE06": 5.61}], "agreement": {"margin": 0.1, "all methods": {"on_each_member's_sign": {"agree": 5, "disagree": 0}, "on_each_pair's_order": {"agree": 0, "disagree": 0, "too_close_to_tell": 10}}, "r²SCAN+rVV10 against r²SCAN": {"on_each_member's_sign": {"agree": 5, "disagree": 0}, "on_each_pair's_order": {"agree": 0, "disagree": 0, "too_close_to_tell": 10}, "mean_difference": 0.044, "mean_absolute_difference_as_percent_of_the_mean_size": 0.8, "mean_absolute_difference_in_changes_between_members_as_percent_of_their_mean_size": null}, "PBEsol against r²SCAN": {"on_each_member's_sign": {"agree": 5, "disagree": 0}, "on_each_pair's_order": {"agree": 0, "disagree": 0, "too_close_to_tell": 10}, "mean_difference": 0.364, "mean_absolute_difference_as_percent_of_the_mean_size": 6.3, "mean_absolute_difference_in_changes_between_members_as_percent_of_their_mean_size": null}, "RPBE against r²SCAN": {"on_each_member's_sign": {"agree": 5, "disagree": 0}, "on_each_pair's_order": {"agree": 0, "disagree": 0, "too_close_to_tell": 10}, "mean_difference": -0.224, "mean_absolute_difference_as_percent_of_the_mean_size": 3.9, "mean_absolute_difference_in_changes_between_members_as_percent_of_their_mean_size": null}, "HSE06 against r²SCAN": {"on_each_member's_sign": {"agree": 5, "disagree": 0}, "on_each_pair's_order": {"agree": 0, "disagree": 0, "too_close_to_tell": 10}, "mean_difference": -0.11, "mean_absolute_difference_as_percent_of_the_mean_size": 1.9, "mean_absolute_difference_in_changes_between_members_as_percent_of_their_mean_size": null}}}]}